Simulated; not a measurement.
{"material": "amorphous SiO₂/largely crystalline HfO₂ with an oxide layer of 75% B and 25% Ba", "family": "dipole layers between amorphous silica and largely crystalline hafnia", "design": {"dopant": "B", "codopant": "Ba", "share": 25}, "added_cations_1e14_per_cm2": {"B": 5.44, "Ba": 1.81}, "method": "Learned potentials made this structure. NEP89 quenched the two films, and PET-MAD relaxed them, and then, with every mass set to 25 u, melted the middle of the stack at 5000 K, held it at 3200 K for 4.5 ps, cooled it to 1400 K in 9 ps and then to 100 K, and relaxed it. r²SCAN at 500 eV (PAW, Γ point, dipole correction) then relaxed it for up to 12 steps, towards 0.12 eV/Å. Atoms tagged 0 stayed where the potentials put them, and those tagged 2 moved as one body. The undoped stacks' and crystalline oxides' values were calculated beforehand in the DFT code, with the same PAW files. A threshold shift is the vacuum step of a blank, which is the same stack with a layer of HfO₂, less this stack's.", "check_against_measurements": "This method missed its check: for six elements, differences between mean shifts were 0.32 V off, where 0.25 was allowed and predicting no change gives 0.44. That supports a large change's direction, and not its size. The other quantities are unchecked. No measured shift was compared for B. No measured shift was compared for Ba.", "limits": "There is no silicon channel, gate metal or fixed charge, and the layer was put at the interface by hand. The potentials have no explicit long-range electrostatics. PET-MAD's energies favour large dipoles more than r²SCAN's do, so it probably exaggerates differences between layers. The slab's free faces can set its gap. The melt's height is fixed by an assumed volume for each oxide, which the added thickness mostly repeats.", "note": "This is one small glass. Its step scatters from glass to glass by 0.6 to 1.2 V, depending on the layer, so only the mean of many is a prediction. A state's shares are as the DFT code divides it among the atoms, and another division would give other shares.", "zero_of_the_shifts": "The blank only adds HfO₂ to HfO₂, which should shift nothing, yet its vacuum step lies 0.26 ± 0.05 V from that of the stack with no layer, for an unknown cause. So the zero of these shifts is unsure by about that much, and those from the blank were mostly more negative than the measured ones.", "threshold_shift_of_all_cells_V": {"mean": -0.662, "standard_error": 0.083, "cells": 128, "mean_from_the_stack_with_no_layer": -0.397}, "r2SCAN": {"vacuum_step_hafnia_less_silica_eV": 0.047, "slab_gap_eV": 4.062, "highest_filled_state_shares": {"O": 0.94, "Si": 0.0, "Hf": 0.04, "B": 0.01, "Ba": 0.0}, "lowest_empty_state_shares": {"O": 0.7, "Si": 0.24, "Hf": 0.01, "B": 0.02, "Ba": 0.03}, "threshold_shift_V": -1.462, "largest_force_left_eV_per_angstrom": 0.199, "dopants": {"B": {"effective_coordination_number": 2.79, "oxygen_bond_angstrom": 1.351, "share_of_its_oxygens_on_Si": 0.27, "share_of_its_oxygens_on_Hf": 0.53}, "Ba": {"effective_coordination_number": 5.71, "oxygen_bond_angstrom": 2.739, "share_of_its_oxygens_on_Si": 0.5, "share_of_its_oxygens_on_Hf": 0.42}}, "Si_O_Si_bridges": 45, "oxygens_on_one_Si": 6, "O_O_bonds": 0}, "structure_from_the_learned_potentials": {"cell_angstrom": [10.5, 10.5, 29.0], "elements": "O O O O O Si Si O Si Si Si O Si Si O O O Si O Si Si O O Si Si Si O O O O O Si O O O O O O O O Si O O O Si O O O O O O O O Si O O O Si Si O Si Si Si O Si O Si O O O O O Hf O O O Hf O Hf O O O O O O O Hf O O O Hf Hf O O O O Hf O O O O O O Hf Hf O Hf O Hf O O Hf O O Hf Hf O O Hf O Hf O Hf O Hf O Hf O O Hf O Hf O O Hf O O O O O O O Hf Hf O O O B O B O B O B O B Ba B O O O Ba O", "tags": "1010110000001111001011010011000100110011101000010101110010110100101101102112222212121122122122212121111111122221112221122112111222121212212112111111111111111111111", "positions_angstrom": [[10.092, 7.526, 10.996], [6.463, 9.793, 5.346], [8.304, 5.923, 12.249], [7.145, 3.904, 5.727], [5.784, 4.739, 12.519], [9.366, 0.803, 9.131], [5.062, 9.721, 6.184], [4.737, 3.018, 6.27], [2.286, 0.317, 6.264], [1.471, 7.931, 7.533], [6.609, 5.971, 8.619], [3.157, 4.156, 8.0], [2.164, 5.744, 11.907], [9.703, 5.974, 11.395], [1.277, 8.184, 9.129], [3.07, 4.448, 12.384], [5.326, 6.929, 8.245], [5.747, 4.28, 6.462], [3.062, 0.639, 12.987], [3.699, 2.698, 7.46], [0.474, 8.786, 10.391], [3.316, 0.545, 10.4], [3.79, 0.089, 5.628], [4.509, 3.716, 12.454], [8.681, 3.822, 6.295], [6.807, 9.943, 8.613], [10.008, 10.039, 9.951], [4.284, 9.111, 11.755], [4.597, 8.189, 6.074], [6.177, 4.528, 8.012], [0.676, 4.201, 8.639], [3.788, 2.047, 10.113], [8.748, 3.639, 7.915], [8.982, 10.395, 5.407], [0.528, 5.329, 12.135], [6.729, 5.716, 10.184], [1.889, 9.407, 6.975], [8.011, 6.479, 7.898], [9.742, 2.238, 9.86], [7.728, 0.694, 9.13], [2.15, 4.314, 9.267], [4.516, 2.015, 8.679], [7.829, 4.893, 15.152], [9.978, 0.842, 7.623], [9.97, 1.032, 6.007], [5.452, 10.163, 7.723], [8.366, 7.775, 5.584], [2.419, 2.943, 10.131], [2.732, 6.909, 7.28], [2.575, 6.99, 12.75], [0.962, 0.732, 5.399], [1.561, 9.419, 11.466], [4.787, 2.713, 11.197], [3.019, 10.102, 11.668], [9.45, 2.54, 5.648], [2.49, 1.681, 7.137], [6.015, 7.292, 12.038], [7.912, 9.303, 5.925], [5.87, 8.817, 11.505], [6.378, 9.111, 9.978], [9.066, 6.73, 6.639], [6.734, 5.873, 11.786], [4.341, 6.862, 6.935], [4.889, 5.607, 6.03], [6.466, 10.092, 14.121], [9.337, 5.275, 5.957], [9.731, 3.739, 9.177], [6.735, 9.676, 12.563], [0.046, 7.358, 6.969], [2.323, 5.604, 10.24], [9.346, 4.923, 10.2], [7.828, 9.237, 7.559], [9.632, 9.329, 22.114], [0.959, 9.981, 16.587], [4.29, 2.38, 20.011], [0.244, 0.58, 21.835], [6.963, 7.579, 23.205], [5.812, 2.329, 23.644], [4.372, 2.328, 22.125], [3.004, 9.321, 23.587], [8.958, 9.263, 20.02], [0.56, 5.83, 23.65], [1.309, 4.418, 18.393], [5.812, 5.833, 23.644], [9.347, 5.807, 19.952], [9.556, 2.506, 19.909], [6.964, 4.08, 23.21], [3.002, 5.824, 23.598], [3.843, 7.058, 17.639], [0.245, 4.078, 21.838], [9.629, 2.33, 22.117], [3.066, 7.684, 19.367], [2.966, 0.578, 21.639], [5.492, 4.077, 21.828], [3.003, 2.32, 23.603], [1.25, 7.039, 19.257], [9.63, 5.83, 22.113], [4.16, 9.304, 20.04], [0.56, 2.327, 23.654], [8.923, 1.856, 17.403], [7.67, 10.017, 17.71], [6.226, 6.381, 16.229], [1.546, 4.635, 14.874], [5.503, 2.385, 18.005], [10.47, 6.064, 18.204], [4.252, 4.058, 17.962], [0.23, 2.589, 18.134], [5.493, 7.576, 21.819], [4.375, 5.826, 22.124], [2.97, 7.566, 21.639], [8.251, 2.333, 23.582], [7.965, 7.488, 19.598], [4.349, 0.798, 17.873], [4.004, 5.829, 19.926], [1.712, 7.575, 23.224], [1.71, 4.074, 23.23], [8.22, 4.079, 21.625], [5.948, 9.005, 15.19], [5.47, 5.84, 18.159], [8.22, 0.584, 21.625], [6.96, 0.58, 23.208], [9.367, 4.277, 17.768], [3.275, 0.566, 19.461], [8.251, 9.33, 23.575], [2.949, 3.943, 19.491], [1.921, 2.125, 19.22], [8.517, 0.583, 19.122], [2.967, 4.067, 21.646], [0.561, 9.327, 23.651], [4.377, 9.326, 22.116], [6.298, 2.195, 16.22], [1.712, 0.576, 23.226], [6.802, 4.181, 17.78], [0.248, 7.58, 21.83], [8.04, 4.022, 19.454], [5.812, 9.329, 23.638], [8.252, 5.833, 23.577], [2.026, 9.561, 18.666], [8.222, 7.577, 21.623], [6.342, 7.782, 18.428], [6.802, 5.683, 19.751], [5.49, 0.58, 21.823], [7.947, 3.201, 16.204], [7.268, 8.374, 16.691], [8.85, 2.276, 14.538], [5.244, 0.634, 13.994], [0.069, 0.394, 18.59], [8.964, 0.936, 14.663], [7.911, 0.071, 14.659], [0.975, 10.092, 17.971], [7.023, 2.118, 19.348], [7.445, 6.138, 15.475], [0.893, 1.863, 16.259], [0.524, 0.602, 15.908], [8.158, 7.266, 15.246], [1.105, 5.572, 15.556], [0.854, 2.7, 13.497], [4.191, 1.304, 13.555], [4.19, 2.674, 13.676], [8.915, 7.369, 17.831], [0.79, 6.554, 16.285], [3.696, 7.525, 15.046], [10.246, 0.374, 14.768]]}, "structure_after_r2SCAN": {"cell_angstrom": [10.5, 10.5, 29.0], "elements": "O O O O O Si Si O Si Si Si O Si Si O O O Si O Si Si O O Si Si Si O O O O O Si O O O O O O O O Si O O O Si O O O O O O O O Si O O O Si Si O Si Si Si O Si O Si O O O O O Hf O O O Hf O Hf O O O O O O O Hf O O O Hf Hf O O O O Hf O O O O O O Hf Hf O Hf O Hf O O Hf O O Hf Hf O O Hf O Hf O Hf O Hf O Hf O O Hf O Hf O O Hf O O O O O O O Hf Hf O O O B O B O B O B O B Ba B O O O Ba O", "tags": "1010110000001111001011010011000100110011101000010101110010110100101101102112222212121122122122212121111111122221112221122112111222121212212112111111111111111111111", "positions_angstrom": [[10.126, 7.541, 10.977], [6.463, 9.793, 5.346], [8.345, 5.968, 12.223], [7.145, 3.904, 5.727], [5.864, 4.728, 12.521], [9.367, 0.803, 9.136], [5.062, 9.721, 6.184], [4.737, 3.018, 6.27], [2.286, 0.317, 6.264], [1.471, 7.931, 7.533], [6.609, 5.971, 8.619], [3.157, 4.156, 8.0], [2.212, 5.828, 11.824], [9.75, 5.994, 11.396], [1.289, 8.205, 9.119], [3.171, 4.576, 12.296], [5.326, 6.929, 8.245], [5.747, 4.28, 6.462], [3.141, 0.567, 13.038], [3.699, 2.698, 7.46], [0.498, 8.806, 10.39], [3.349, 0.586, 10.445], [3.79, 0.089, 5.628], [4.554, 3.766, 12.423], [8.681, 3.822, 6.295], [6.807, 9.943, 8.613], [10.013, 10.042, 9.943], [4.347, 9.126, 11.713], [4.597, 8.189, 6.074], [6.177, 4.528, 8.012], [0.676, 4.201, 8.639], [3.806, 2.079, 10.121], [8.748, 3.639, 7.915], [8.982, 10.395, 5.407], [0.598, 5.367, 12.116], [6.753, 5.717, 10.177], [1.889, 9.407, 6.975], [8.011, 6.479, 7.898], [9.742, 2.238, 9.849], [7.725, 0.692, 9.129], [2.148, 4.321, 9.257], [4.516, 2.015, 8.679], [7.811, 4.986, 14.915], [9.978, 0.842, 7.623], [9.97, 1.032, 6.007], [5.452, 10.163, 7.723], [8.366, 7.775, 5.584], [2.432, 2.969, 10.145], [2.732, 6.909, 7.28], [2.609, 7.122, 12.577], [0.962, 0.732, 5.399], [1.588, 9.462, 11.438], [4.829, 2.769, 11.16], [3.062, 10.092, 11.677], [9.45, 2.54, 5.648], [2.49, 1.681, 7.137], [6.016, 7.276, 12.02], [7.912, 9.303, 5.925], [5.917, 8.792, 11.455], [6.391, 9.042, 9.913], [9.066, 6.73, 6.639], [6.782, 5.878, 11.782], [4.341, 6.862, 6.935], [4.889, 5.607, 6.03], [6.608, 10.24, 13.907], [9.337, 5.275, 5.957], [9.733, 3.738, 9.183], [6.871, 9.659, 12.405], [0.046, 7.358, 6.969], [2.322, 5.645, 10.164], [9.38, 4.919, 10.218], [7.828, 9.237, 7.559], [9.65, 9.382, 21.844], [0.908, 10.012, 16.377], [4.331, 2.434, 19.728], [0.263, 0.632, 21.565], [6.982, 7.631, 22.935], [5.83, 2.382, 23.374], [4.391, 2.38, 21.855], [3.022, 9.373, 23.317], [8.966, 9.309, 19.738], [0.578, 5.882, 23.38], [1.335, 4.484, 18.139], [5.831, 5.885, 23.374], [9.367, 5.867, 19.677], [9.568, 2.568, 19.643], [6.983, 4.132, 22.94], [3.021, 5.876, 23.328], [3.858, 7.121, 17.379], [0.264, 4.13, 21.568], [9.648, 2.382, 21.847], [3.078, 7.749, 19.11], [2.985, 0.63, 21.369], [5.511, 4.13, 21.558], [3.022, 2.372, 23.333], [1.256, 7.127, 18.955], [9.649, 5.882, 21.843], [4.19, 9.366, 19.762], [0.579, 2.379, 23.384], [8.976, 1.914, 17.121], [7.691, 10.108, 17.445], [6.203, 6.481, 15.953], [2.121, 4.754, 14.867], [5.522, 2.436, 17.716], [10.482, 6.121, 17.932], [4.273, 4.106, 17.689], [0.261, 2.657, 17.915], [5.512, 7.628, 21.549], [4.394, 5.878, 21.854], [2.988, 7.618, 21.369], [8.27, 2.386, 23.312], [7.987, 7.535, 19.343], [4.331, 0.877, 17.566], [4.024, 5.884, 19.647], [1.731, 7.627, 22.954], [1.729, 4.127, 22.96], [8.238, 4.132, 21.355], [6.005, 9.233, 14.997], [5.483, 5.889, 17.913], [8.238, 0.636, 21.355], [6.979, 0.632, 22.938], [9.384, 4.328, 17.506], [3.312, 0.626, 19.196], [8.27, 9.382, 23.305], [2.983, 3.994, 19.225], [1.946, 2.19, 18.992], [8.543, 0.643, 18.872], [2.986, 4.12, 21.376], [0.58, 9.38, 23.381], [4.395, 9.378, 21.846], [6.351, 2.27, 15.932], [1.731, 0.628, 22.956], [6.821, 4.248, 17.519], [0.266, 7.632, 21.56], [8.046, 4.079, 19.2], [5.831, 9.382, 23.368], [8.27, 5.886, 23.307], [2.035, 9.627, 18.434], [8.24, 7.63, 21.353], [6.36, 7.844, 18.178], [6.812, 5.737, 19.499], [5.509, 0.632, 21.553], [7.995, 3.284, 15.956], [7.304, 8.455, 16.473], [9.014, 2.432, 14.301], [5.478, 0.857, 13.6], [0.084, 0.459, 18.383], [9.113, 1.089, 14.4], [8.054, 0.237, 14.382], [0.969, 10.143, 17.759], [7.046, 2.179, 19.062], [7.426, 6.237, 15.205], [1.007, 1.896, 16.072], [0.59, 0.654, 15.688], [8.105, 7.376, 14.933], [1.432, 5.609, 15.457], [1.115, 2.829, 13.517], [4.265, 1.341, 13.442], [4.085, 2.703, 13.589], [8.918, 7.422, 17.549], [0.786, 6.542, 16.012], [3.894, 7.6, 14.828], [10.387, 0.501, 14.489]]}, "run_times": ["melt and quench of 2 cells with the learned potential PET-MAD, 64 runs (163 atoms): 2,264 to 5,945 s each on 4 vCPUs (AMD EPYC, Intel Xeon).", "r²SCAN relaxation, 128 runs (163 atoms): 100 to 1,123 s each on 16 vCPUs (AMD EPYC, Intel Xeon).", "HSE06 single point, 4 runs (163 atoms): 363 to 443 s each on 16 vCPUs (AMD EPYC)."]}